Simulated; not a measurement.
{"formula": "Mg2Pt3O8", "space_group": "C2/m", "property": "point defect", "of": {"defect": "Pt vacancy", "site": ["Pt", "2a", 0, 0, 0]}, "method": {"name": "r²SCAN supercell at one k-point, searched from several starting structures in PBEsol, corrected for its size, and set against HSE06's band edges", "program": "VASP 6.6.1, with our DFT code for the band edges and the permittivity, and pydefect 0.10.1 for the correction"}, "notes": ["At a charge of −2 or above, the vacancy's holes can bond the anions around it in many ways. So further starting structures brought those anions together, or moved one towards the empty site. The most promising new structures, if any, were also relaxed in r²SCAN, and count where it finds them clearly lower. A still lower one isn't ruled out. This method has missed carriers that trap themselves on low-spin Co in its oxides, so it may miss one on Pt here, and a level near a band edge may in truth be deeper.", "The remaining notes are on the crystal's structure and ground state.", "In our tests on compounds of Rh, Ir, Pd, Pt or Au with oxygen or a halogen, the gap in r²SCAN was typically 30 to 50% narrower than HSE06's, which may itself be too wide."], "caution": "Some of these results are doubtful; see the notes after them.", "values": {"host_band_gap_eV": 3.04, "stable_charges": [0, -2, -3], "further_charges_may_be_stable": true, "transition_levels": [{"charges": "0/-2", "above_valence_band_eV": null, "below_conduction_band_eV": null}, {"charges": "-2/-3", "above_valence_band_eV": 2.34, "below_conduction_band_eV": 0.7}], "formation_energy_with_fermi_level_at_valence_band_top_eV": {"0": null, "-1": 4.44, "-2": 4.96, "-3": 7.3, "-4": 10.42}, "formation_energy_with_fermi_level_in_mid_gap_eV": 1.92, "growth_for_these_energies": {"chemical_potentials_from_elements_at_0_K_eV": {"Pt": -1.11}, "in_equilibrium_with": ["the phases into which the crystal would decompose, in its place", "solid PtO₂ from the Materials Project", "solid Mg₂PtO₄ (structure by analogy)", "solid MgPt₃O₆ from the Materials Project"]}, "unpaired_electrons": {"0": 2, "-2": 2, "-3": 1}}, "structure": {"cell": {"a": 9.634, "b": 6.03, "c": 5.297, "beta": 100.75}, "sites": [["Mg", "4i", 0.2976, 0, 0.9202], ["Pt", "2a", 0, 0, 0], ["Pt", "4h", 0, 0.2516, 0.5], ["O", "4i", 0.1046, 0, 0.3645], ["O", "4i", 0.3961, 0, 0.6274], ["O", "8j", 0.1224, 0.2276, 0.8574]], "relaxed_in": "r²SCAN", "starting_structure": "a calculated one from the Alexandria database"}, "ground_state": {"method": "r²SCAN", "program": "our DFT code", "energy_above_hull_meV_per_atom": 35, "magnetic_order": "none"}, "notes_on_the_results": {"notes": ["Charges from +2 to −4 were calculated, in a supercell of 78 atoms whose images lie 9.6 Å apart. There, at one mean-value k-point, away from Γ, VASP relaxed 49 defect structures with PBEsol, and then, with r²SCAN, the best at each charge that the defect held. A relaxation stops, often at its first step in the second functional, once it is predicted to gain under 4 meV more in the first or 8 meV in the second, and that gain is counted. One that runs out of steps may have up to 50 meV left. The size correction (after Kumagai and Oba) uses a static permittivity of 7.3 to 10.3 by axis. Of two sites it is on the one that is lowest at a charge of −4, by 1.85 eV in PBEsol. Its other charges were started only there, and on another site its levels may differ.", "Aligned by the mean electrostatic potential, HSE06's valence-band top lies 0.91 eV below r²SCAN's, and its conduction-band bottom 0.44 eV above r²SCAN's, whose gap is 1.69 eV with the supercell's settings. These values leave out spin–orbit coupling, which widens the ground state's gap by 0.04 eV. Unless it is said below, a deep level stays put while those edges move, so its depth changes by that edge's shift.", "At a charge of 0 the hole has a wide orbital made of the band's own states, so that hole's energy is counted from the valence-band top, and moves with it from r²SCAN to HSE06. It isn't clear whether one of its orbitals shifts with a band edge from r²SCAN to HSE06, which leaves its acceptor level (between 0.08 and 0.76 eV above the valence-band top) unsettled.", "At a charge of −3, with one unpaired electron and 78% of the atoms' spin on two O and four Pt, its 6 nearest O (at first 2.00 to 2.04 Å away) move by up to 0.4 Å outwards. At a charge of −2, with two unpaired electrons and 78% of the atoms' spin on two O and four Pt, its 6 nearest O (at first 2.00 to 2.04 Å away) move by up to 0.4 Å outwards. At a charge of 0, with two unpaired electrons and 52% of the atoms' spin on three O and three Pt, its 6 nearest O (at first 2.00 to 2.04 Å away) move by up to 0.3 Å outwards.", "By these energies the crystal can't form from O₂ at 1000 K and 1 bar (−1.10 eV for O), so, of the growths that its competing phases allow, the one that needs the least of that gas is taken, whether or not it is the best. These energies put the crystal 35 meV per atom above its competing phases of other formulas, so it is taken as level with them, which narrows the chemical potentials' range or fixes them.", "At a charge of 0 the defect can capture an electron from the conduction-band bottom, which frees 2.05 eV. Its luminescence isn't settled, since its level (0/−1) turns on whether one of its orbitals moves with a band edge, which is in doubt, so these numbers are only for information. The atoms then move, by 0.4 amu^½ Å in mass-weighted distance, and give 0.13 eV to phonons, so the emission peaks at 1.93 eV. Of that relaxation, 0.10 eV is the correction for the cell's size, mostly for the ions' polarisation beyond it. The motion and its forces are only those within the cell. They relax too little within the cell for the phonons' energy to be told from noise, but by a classical estimate the band is 0.19 eV wide at half its height at 300 K. As it came, that energy is 69 meV, for a Huang–Rhys factor of 1.8, which is only for information. The two states' parabolas cross 7.4 eV up, which is the classical barrier to capture without light. Any error in HSE06's gap passes into these energies. This capture is at the level (0/−1), 0.99 eV above the valence-band top and 2.05 eV below the conduction-band bottom. That isn't among the levels above, since the state at a charge of −1 misses being stable by 0.23 eV where it comes nearest. In that state, with one unpaired electron and 53% of the atoms' spin on two O and two Pt, its 6 nearest O (at first 2.00 to 2.04 Å away) move by up to 0.4 Å outwards.", "With the Fermi level at the conduction-band bottom, Mg on Pt's site and a distant vacancy of Mg together cost 2.5 eV less, so there this vacancy may turn into such a pair. The closed shell at a charge of −4 didn't come out stable, but may be, since in r²SCAN the size correction and the valence-band top's move to HSE06's come to over two thirds of its level's height.", "These numbers aren't settled, and are only for information. With the Fermi level at the valence-band top, the formation energy came out at 5.54 eV at a charge of +2, 3.80 eV at +1 and 3.45 eV at 0. Counted from the valence-band top, the runs put the level (0/−2) at 0.76 eV.", "With the Fermi level less than 0.61 eV below the conduction-band bottom its energy is below zero, so it would form until it had pushed the Fermi level back.", "The size correction reaches 4.7 eV, so the energy at a charge of −2, −3 and −4 is less sure. By this method, the last electron at a charge of −3 is bound hardly more deeply, if at all, than one that traps itself in the perfect crystal, which gains 0.55 eV with its self-interaction avoided. So it may belong or pass to the host, and that charge may not be stable. Each charge's spin was chosen at a k-point that splits degenerate levels, and in PBEsol unless another came close there, so a higher one may be the true one. In such a compound of Pt, HSE06's gap may be too wide as well as too narrow, and the levels' depths err with it. The edges' error also passes into the formation energies of charged states, and of those with a shallow or localised carrier.", "The remaining notes are on the crystal's structure and ground state.", "Another structure of this formula, one built by analogy with a form of Ca₂Pt₃O₈, in space group R-3m, lies 8 meV per atom below the crystal."], "on_the_method": {"known_error": "This sort of defect wasn't checked systematically, but donors' levels deeper than 0.1 eV were 0.4 eV from measured ones on average, and anion vacancies' 0.6 eV; formation energies were 0.5 eV off for Schottky and Frenkel pairs, nearly all in halides, and a like calculation of neutral oxygen vacancies was 0.8 eV off."}}, "run_times": {"this_property": ["Our DFT code, r²SCAN single point (13 atoms, 72 k-points): 11 s on 4 vCPUs (Intel Xeon).", "Our DFT code, HSE06 single point with band energies (13 atoms, 75 k-points, bands at 6 k-points): 98 s on 16 vCPUs (Intel Xeon).", "Our DFT code, r²SCAN single point with band energies (13 atoms, 135 k-points, bands at 4 k-points): 14 s on 4 vCPUs (Intel Xeon).", "Our DFT code, r²SCAN DFPT Γ-point phonons, permittivity and Born charges with their ground state (13 atoms, 5×5×5 k-mesh, further k-points of its own for the field's response): 51 s on 16 vCPUs (AMD EPYC).", "pydefect, finite-size charge corrections, 50 runs: 2 to 6 s each on 4 vCPUs, summing to 2.1 min.", "Its runs, timed or not, include those on the perfect crystal, and any on an element, but not those behind its hull of competing phases."]}}